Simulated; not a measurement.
{"material": "Sc(0001) on LiF(001) (rock salt structure)", "family": "metal films on oxides and halides", "design": {"metal": "Sc(0001)", "substrate": "LiF(001)"}, "interface": "Sc(0001) on LiF(001) (rock salt structure)", "metal_structure": "hcp", "model": "A clean film on a clean face, at 0 K. It is strained to a common cell with at least six of its atoms to a layer, and never to a smaller one or a multiple of that, even where the two lattices match, so it usually meets the face at many different sites. The work of adhesion is the work to part them, or twice the metal's surface energy if that is less. The contact angle follows from it by the Young–Dupré equation.", "method": "r²SCAN+rVV10 with PAW at 450 eV, in the DFT code. The learned potential PET-MAD searched for the face's reconstruction and the film's placing, and DFT relaxed the lowest that it found, with the ceramic's lower half held and the film's outer layers rigid. There is no dipole correction. Each material's crystal and surface energy, and an insulator's band edges, were calculated once beforehand, and aren't among this design's timed runs.", "check_against_measurements": {"summary": "The work of adhesion was compared with published wetting, mostly read at second hand (Harding 1970, Ogino 1973, Li 1992, Gladkikh 2015, and others). Nearly all is of liquid drops, whose works were divided by 0.78, the median ratio of the liquids' measured tensions to the calculated surface energies. On 46 pairs, changes were 0.73 J/m² off, against 0.84 for predicting none, but changes of substrate alone were no better than predicting none, and Fe, Co and Ni on silica came out about 1 J/m² too low. So the least change is supported only for a change of metal. A single contact angle, fitted to all pairs, does better, at 0.60. Pairs that reacted in the laboratory were left out, though some are allowed here, such as Ti on MgO. The angle was not scored, and the height and the barrier are unchecked. Three pairs that were found later, on Y₂O₃ and BaTiO₃, were missed by 0.4 to 0.6 J/m², and leave those figures nearly as they are. Only 16 of the listed crystals were compared, so the rest are unchecked, as are films of Sb, Bi and compounds.", "properties": {"work of adhesion": {"bar": "missed, with an error in a change of 0.73 J/m² where at most 0.45 was allowed, and 73% of signs right where 80% were needed", "least_change_taken_as_resolved": "0.8 J/m²"}}, "failed": {"a work of adhesion's change between two substrates": "an error in a change of 0.68 J/m², against a bar of 0.45 and 0.60 for predicting no change"}}, "known_limit": "The work to part is the strained film's, while the metal's surface energy is the unstrained one. The contact angle, the cap on the work of adhesion and any interface energy therefore mix the two, and may be biased where the strain changes the film's area by over 5%, as it does in this cell. The size of that bias wasn't calculated.", "work_of_adhesion_J_per_m2": 0.45, "work_to_part_J_per_m2": 0.45, "work_to_part_before_sides_relax_J_per_m2": 0.84, "work_to_part_by_PET_MAD_J_per_m2": 0.76, "given_back_as_sides_relax_J_per_m2": {"film": 0.1, "ceramic": 0.29}, "contact_angle_degrees": 134, "metal_surface_energy_J_per_m2": 1.5, "ceramic_surface_energy_mean_of_both_faces_J_per_m2": 0.54, "first_layer_above_highest_ceramic_atom_angstrom": 2.52, "first_layer_to_nearest_ceramic_atom": {"Sc–F": {"least_angstrom": 2.28, "mean_angstrom": 2.84, "film_atoms": 7, "film_atoms_near_the_least": 4, "near_means_within_angstrom": 0.35}, "Sc–Li": {"least_angstrom": 3.17, "mean_angstrom": 3.28, "film_atoms": 7, "film_atoms_near_the_least": 7, "near_means_within_angstrom": 0.35}}, "in_the_top_angstrom_of_a_cell_of_the_bare_face": "1 F and 1 Li", "area_angstrom2": 63.1, "film_principal_strains": [-0.0225, -0.0325], "angle_as_laid_between_film_shortest_in_plane_bond_and_face_shortest_repeat_degrees": 0.0, "k_mesh": [5, 2, 1], "electron_barrier_with_HSE06_edges_eV": 4.01, "ceramic_HSE06_gap_on_its_mesh_eV": 11.8, "barrier_range_over_the_middle_atoms_eV": 0.43, "barrier_definition": "The bulk's HSE06 conduction edge, lined up on the electrostatic potential at the slab's middle atoms, less the slab's r²SCAN+rVV10 Fermi level. The range is the span of those atoms' line-ups. That span is between single sites of a thin, relaxed slab, and isn't the mean's error. In 173 test designs the innermost atoms alone moved the mean by at most about 0.25 eV.", "bulk_HSE06_and_r2SCAN_edges_seconds_on_16_CPUs": 9, "structure_relaxed_by_PET_MAD": {"cell_angstrom": [[-5.619, 0.0, 0.0], [-2.81, -11.238, 0.0], [0.0, 0.0, 29.729]], "elements": ["F", "F", "F", "F", "F", "F", "F", "F", "Li", "Li", "Li", "Li", "Li", "Li", "Li", "Li", "F", "F", "F", "F", "F", "F", "F", "F", "Li", "Li", "Li", "Li", "Li", "Li", "Li", "Li", "F", "F", "F", "F", "F", "F", "F", "F", "Li", "Li", "Li", "Li", "Li", "Li", "Li", "Li", "F", "F", "F", "F", "F", "F", "F", "F", "Li", "Li", "Li", "Li", "Li", "Li", "Li", "Li", "F", "F", "F", "F", "F", "F", "F", "F", "Li", "Li", "Li", "Li", "Li", "Li", "Li", "Li", "Sc", "Sc", "Sc", "Sc", "Sc", "Sc", "Sc", "Sc", "Sc", "Sc", "Sc", "Sc", "Sc", "Sc", "Sc", "Sc", "Sc", "Sc", "Sc", "Sc", "Sc", "Sc", "Sc", "Sc", "Sc", "Sc", "Sc", "Sc"], "positions_angstrom": [[-4.215, -7.022, 5.5], [-4.215, -4.212, 5.5], [-4.215, -1.403, 5.5], [-7.024, -7.022, 5.5], [-1.405, -4.212, 5.5], [-1.405, -1.403, 5.5], [-4.215, -9.831, 5.5], [-7.024, -9.831, 5.5], [-5.619, -8.426, 5.559], [-5.619, -5.616, 5.559], [-5.619, -2.807, 5.559], [-2.809, -8.426, 5.559], [-2.809, -5.616, 5.559], [-2.809, -2.807, 5.559], [-5.619, -11.235, 5.559], [-2.809, -11.235, 5.559], [-5.619, -8.426, 7.512], [-5.619, -5.617, 7.512], [-5.619, -2.808, 7.512], [-2.809, -8.426, 7.512], [-2.809, -5.617, 7.512], [-2.809, -2.808, 7.512], [-5.619, -11.236, 7.512], [-2.809, -11.236, 7.512], [-4.214, -7.022, 7.5], [-4.214, -4.212, 7.5], [-4.214, -1.403, 7.5], [-7.023, -7.022, 7.5], [-1.404, -4.212, 7.5], [-1.404, -1.403, 7.5], [-4.214, -9.831, 7.5], [-7.023, -9.831, 7.5], [-4.214, -7.024, 9.497], [-4.214, -4.214, 9.497], [-4.214, -1.405, 9.497], [-7.024, -7.024, 9.497], [-1.405, -4.214, 9.497], [-1.405, -1.405, 9.497], [-4.214, -9.833, 9.497], [-7.024, -9.833, 9.497], [-5.619, -8.428, 9.497], [-5.619, -5.619, 9.497], [-5.619, -2.81, 9.497], [-2.81, -8.428, 9.497], [-2.81, -5.619, 9.497], [-2.81, -2.81, 9.497], [-2.81, 0.0, 9.497], [0.0, 0.0, 9.497], [-5.62, -8.428, 11.569], [-5.572, -5.623, 11.59], [-5.568, -2.807, 11.578], [-2.812, -8.425, 11.569], [-2.857, -5.62, 11.598], [-2.859, -2.808, 11.587], [-2.856, 0.004, 11.6], [0.046, 0.007, 11.596], [-4.214, -7.017, 11.355], [-4.214, -4.218, 11.37], [-4.215, -1.393, 11.371], [-7.026, -7.004, 11.472], [-1.405, -4.206, 11.462], [-1.405, -1.404, 11.464], [-4.216, -9.846, 11.474], [-7.024, -9.834, 11.359], [-4.222, -7.189, 14.01], [-4.217, -4.274, 13.929], [-4.219, -1.315, 13.935], [-7.022, -6.985, 13.475], [-1.394, -4.187, 13.446], [-1.399, -1.427, 13.447], [-4.214, -9.859, 13.48], [-7.03, -9.646, 14.014], [-5.622, -8.421, 13.465], [-5.697, -5.591, 13.538], [-5.673, -2.803, 13.503], [-2.816, -8.415, 13.464], [-2.716, -5.574, 13.564], [-2.754, -2.803, 13.52], [-2.72, -0.026, 13.565], [-0.088, -0.02, 13.559], [-9.845, -7.5, 16.221], [-7.049, -6.034, 16.616], [-9.831, -4.349, 16.173], [-9.858, -10.767, 16.615], [-12.656, -9.309, 16.219], [-9.876, -14.009, 16.55], [-12.642, -12.464, 16.176], [-10.813, -9.15, 18.936], [-8.002, -7.635, 18.941], [-10.774, -5.965, 18.937], [-10.817, -12.4, 18.998], [-7.964, -10.82, 18.937], [-8.007, -4.384, 18.996], [-13.605, -14.012, 18.92], [-9.858, -7.595, 21.637], [-7.049, -5.99, 21.637], [-9.858, -4.385, 21.637], [-9.858, -10.806, 21.637], [-12.668, -9.201, 21.637], [-9.858, -14.017, 21.637], [-12.668, -12.412, 21.637], [-10.795, -9.201, 24.229], [-7.985, -7.595, 24.229], [-10.795, -5.99, 24.229], [-10.795, -12.412, 24.229], [-7.985, -10.806, 24.229], [-7.985, -4.385, 24.229], [-13.604, -14.017, 24.229]]}, "structure_relaxed_by_DFT": {"cell_angstrom": [[-5.619, 0.0, 0.0], [-2.81, -11.238, 0.0], [0.0, 0.0, 29.729]], "elements": ["F", "F", "F", "F", "F", "F", "F", "F", "Li", "Li", "Li", "Li", "Li", "Li", "Li", "Li", "F", "F", "F", "F", "F", "F", "F", "F", "Li", "Li", "Li", "Li", "Li", "Li", "Li", "Li", "F", "F", "F", "F", "F", "F", "F", "F", "Li", "Li", "Li", "Li", "Li", "Li", "Li", "Li", "F", "F", "F", "F", "F", "F", "F", "F", "Li", "Li", "Li", "Li", "Li", "Li", "Li", "Li", "F", "F", "F", "F", "F", "F", "F", "F", "Li", "Li", "Li", "Li", "Li", "Li", "Li", "Li", "Sc", "Sc", "Sc", "Sc", "Sc", "Sc", "Sc", "Sc", "Sc", "Sc", "Sc", "Sc", "Sc", "Sc", "Sc", "Sc", "Sc", "Sc", "Sc", "Sc", "Sc", "Sc", "Sc", "Sc", "Sc", "Sc", "Sc", "Sc"], "positions_angstrom": [[-4.215, -7.022, 5.5], [-4.215, -4.212, 5.5], [-4.215, -1.403, 5.5], [-7.024, -7.022, 5.5], [-1.405, -4.212, 5.5], [-1.405, -1.403, 5.5], [-4.215, -9.831, 5.5], [-7.024, -9.831, 5.5], [-5.619, -8.426, 5.559], [-5.619, -5.616, 5.559], [-5.619, -2.807, 5.559], [-2.809, -8.426, 5.559], [-2.809, -5.616, 5.559], [-2.809, -2.807, 5.559], [-5.619, -11.235, 5.559], [-2.809, -11.235, 5.559], [-5.619, -8.426, 7.512], [-5.619, -5.617, 7.512], [-5.619, -2.808, 7.512], [-2.809, -8.426, 7.512], [-2.809, -5.617, 7.512], [-2.809, -2.808, 7.512], [-5.619, -11.236, 7.512], [-2.809, -11.236, 7.512], [-4.214, -7.022, 7.5], [-4.214, -4.212, 7.5], [-4.214, -1.403, 7.5], [-7.023, -7.022, 7.5], [-1.404, -4.212, 7.5], [-1.404, -1.403, 7.5], [-4.214, -9.831, 7.5], [-7.023, -9.831, 7.5], [-4.214, -7.024, 9.497], [-4.214, -4.214, 9.497], [-4.214, -1.405, 9.497], [-7.024, -7.024, 9.497], [-1.405, -4.214, 9.497], [-1.405, -1.405, 9.497], [-4.214, -9.833, 9.497], [-7.024, -9.833, 9.497], [-5.619, -8.428, 9.497], [-5.619, -5.619, 9.497], [-5.619, -2.81, 9.497], [-2.81, -8.428, 9.497], [-2.81, -5.619, 9.497], [-2.81, -2.81, 9.497], [-2.81, 0.0, 9.497], [0.0, 0.0, 9.497], [-5.621, -8.427, 11.48], [-5.572, -5.624, 11.509], [-5.573, -2.807, 11.512], [-2.811, -8.425, 11.479], [-2.861, -5.624, 11.511], [-2.861, -2.808, 11.516], [-2.861, 0.009, 11.511], [0.048, 0.009, 11.508], [-4.216, -7.016, 11.421], [-4.216, -4.213, 11.46], [-4.216, -1.402, 11.459], [-7.025, -6.999, 11.475], [-1.409, -4.206, 11.488], [-1.409, -1.41, 11.488], [-4.216, -9.854, 11.475], [-7.025, -9.836, 11.42], [-4.225, -7.142, 13.846], [-4.232, -4.266, 13.856], [-4.232, -1.337, 13.856], [-7.024, -7.027, 13.333], [-1.407, -4.211, 13.331], [-1.406, -1.4, 13.33], [-4.214, -9.823, 13.328], [-7.036, -9.704, 13.847], [-5.62, -8.432, 13.422], [-5.72, -5.621, 13.566], [-5.714, -2.805, 13.564], [-2.813, -8.418, 13.421], [-2.716, -5.621, 13.578], [-2.719, -2.806, 13.588], [-2.714, 0.009, 13.578], [-0.098, 0.014, 13.557], [-9.845, -7.509, 16.119], [-7.052, -6.036, 16.694], [-9.841, -4.362, 16.138], [-9.863, -10.789, 16.691], [-12.655, -9.32, 16.117], [-9.882, -14.034, 16.732], [-12.651, -12.47, 16.137], [-10.833, -9.147, 18.984], [-8.024, -7.673, 18.986], [-10.772, -5.977, 18.974], [-10.811, -12.397, 19.12], [-7.962, -10.843, 18.97], [-8.002, -4.422, 19.12], [-13.578, -14.03, 18.978], [-9.84, -7.604, 21.687], [-7.03, -5.999, 21.687], [-9.84, -4.394, 21.687], [-9.84, -10.815, 21.687], [-12.649, -9.21, 21.687], [-9.84, -14.026, 21.687], [-12.649, -12.421, 21.687], [-10.776, -9.21, 24.279], [-7.966, -7.604, 24.279], [-10.776, -5.999, 24.279], [-10.776, -12.421, 24.279], [-7.966, -10.815, 24.279], [-7.966, -4.394, 24.279], [-13.585, -14.026, 24.279]]}, "notes_on_the_results": {"warnings": ["The ceramic's top, from which the height is taken, is at its highest F, and 0.37 Å above the bare face's. Of the atoms in its outer 1 Å, 4 of 8 F have risen by 0.36 to 0.37 Å, 6 of 8 Li have risen by 0.13 to 0.16 Å and 4 of 8 F have sunk by 0.15 to 0.16 Å. The rest have kept their heights within 0.1 Å."]}, "run_times": ["search of a film's placings with PET-MAD (108 atoms): 97 s on 16 vCPUs (AMD EPYC).", "r²SCAN+rVV10 relaxation of a slab, 5 runs (28 to 108 atoms): 30 to 276 s each on 16 vCPUs (AMD EPYC).", "r²SCAN+rVV10 levels of a slab (108 atoms): 105 s on 16 vCPUs (AMD EPYC)."]}